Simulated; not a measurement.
{"formula": "Sr11InSb9", "space_group": "Iba2", "property": "band gap", "method": {"name": "HSE06, without phonons or spin–orbit coupling, but for the values that name the coupling", "program": "dft", "known_error": "In our tests on 150 semiconductors to which it gave 1 to 4 eV, HSE06 missed the measured gap by 0.3 eV on average, and was up to about 1 eV too narrow in ionic ones."}, "notes": ["The change that spin–orbit coupling makes to the gap is from HSE06 made self-consistent with it.", "In our tests on 16 gaps under 4 eV, HSE06 with the coupling was 0.2 eV narrower than measured on average, and it can be 1 eV narrower in an ionic crystal.", "Coordinates of k are in the reciprocal axes of the conventional cell."], "values": {"band_gap_eV": 1.4, "gap_type": "indirect", "valence_top_at": "Γ", "conduction_bottom_at": "zone-boundary point k = (0.5, 0.5, 0)", "least_direct_gap_eV": 1.48, "least_direct_gap_at": "Γ", "band_gap_with_spin_orbit_eV": 1.28, "least_direct_gap_with_spin_orbit_eV": 1.37}, "structure": {"cell": {"a": 12.423, "b": 13.13, "c": 17.573}, "sites": [["Sr", "4a", 0, 0, 0], ["Sr", "8c", 0.0734, 0.2777, 0.0219], ["Sr", "8c", 0.0902, 0.2727, 0.3381], ["Sr", "8c", 0.1589, 0.1739, 0.6797], ["Sr", "8c", 0.1835, 0.4464, 0.5514], ["Sr", "8c", 0.1855, 0.442, 0.8098], ["In", "4a", 0, 0, 0.2862], ["Sb", "4b", 0, 0.5, 0.4286], ["Sb", "8c", 0.0339, 0.396, 0.1828], ["Sb", "8c", 0.1291, 0.1164, 0.1767], ["Sb", "8c", 0.1464, 0.1385, 0.8684], ["Sb", "8c", 0.1766, 0.1782, 0.4974]], "relaxed_in": "r²SCAN+rVV10", "starting_structure": "a measured one from the Crystallography Open Database"}, "ground_state": {"method": "r²SCAN+rVV10", "program": "dft", "energy_above_hull_meV_per_atom": 0, "band_gap_eV": 1.17, "band_gap_with_spin_orbit_eV": 1.07, "magnetic_order": "none"}, "run_times": {"this_property": ["HSE06 single point with band energies (42 atoms, 4 k-points, bands at 3 k-points): 1.9 min on 32 vCPUs (AMD EPYC).", "HSE06 single point (42 atoms, 4 k-points): 34 s on 32 vCPUs (AMD EPYC).", "HSE06+SOC single point (42 atoms, 4 k-points): 3.0 min on 32 vCPUs (AMD EPYC).", "Together these used 2.9 vCPU-hours."]}}